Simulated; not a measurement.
{"formula": "La6MgGe2S14", "space_group": "P3", "property": "effective masses", "method": {"name": "r²SCAN without spin–orbit coupling or phonons, as the bare bands' conductivity masses, averaged over each edge's carriers at 300 K", "program": "The DFT code and BoltzTraP2 26.3.1", "known_error": "In our tests against HSE06 with spin–orbit coupling, r²SCAN's mean masses were 8% off for the electrons of 12 semiconductors and 13% off for the holes of nine, which were mostly too light."}, "notes": ["A carrier's mass is the harmonic mean over directions.", "The distance to the next band is the least at one k-point, among the states within 0.1 eV of the edge.", "The remaining notes are on the crystal's structure and ground state.", "The gap in r²SCAN is typically 20 to 30% too narrow, by our tests."], "values": {"electron_mass_mₑ": 1.1, "electron_masses_by_direction_mₑ": {"in the ab plane": 1.6, "along c": 0.7}, "electron_density_of_states_mass_mₑ": 1.8, "effective_density_of_conduction_states_at_300_K_per_cm3": 6e+19, "conduction_bottom_at": "K", "distance_to_the_next_conduction_band_eV": 0.25, "hole_mass_mₑ": 0.82, "hole_masses_by_direction_mₑ": {"in the ab plane": 1.9, "along c": 0.38}, "hole_density_of_states_mass_mₑ": 0.99, "effective_density_of_valence_states_at_300_K_per_cm3": 2.5e+19, "valence_top_at": "Γ", "distance_to_the_next_valence_band_eV": 0.05}, "structure": {"cell": {"a": 10.406, "c": 5.838}, "sites": [["La", "3d", 0.1244, 0.357, 0], ["La", "3d", 0.3565, 0.2312, 0.4929], ["Mg", "1a", 0, 0, 0.7607], ["Ge", "1b", "1/3", "2/3", 0.4169], ["Ge", "1c", "2/3", "1/3", 0.9077], ["S", "1b", "1/3", "2/3", 0.7895], ["S", "1c", "2/3", "1/3", 0.2812], ["S", "3d", 0.0865, 0.2443, 0.5237], ["S", "3d", 0.1092, 0.5885, 0.2673], ["S", "3d", 0.244, 0.1601, -0.0004], ["S", "3d", 0.5216, 0.1087, 0.7606]], "relaxed_in": "r²SCAN", "starting_structure": "a calculated one from the Alexandria database"}, "ground_state": {"method": "r²SCAN", "program": "dft", "energy_above_hull_meV_per_atom": 0, "magnetic_order": "none"}, "run_times": {"this_property": ["r²SCAN single point with band energies, 6 runs (23 atoms, 24 k-points): from 18 s (bands at 22 k-points) to 2.0 min (bands at 320 k-points) on 16 vCPUs (AMD EPYC), summing to 8.0 min.", "r²SCAN single point with band energies (23 atoms, 24 k-points, bands at 1 k-point): 22 s on 4 vCPUs (AMD EPYC).", "BoltzTraP2, band interpolation and Boltzmann transport (23 atoms, 7 bands, 467 irreducible k-points): 18 s on 4 vCPUs (AMD EPYC).", "Together these used 2.2 vCPU-hours."]}}